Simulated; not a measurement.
{"formula": "NaCuCl2", "space_group": "Pnma", "property": "spin–orbit splittings at the band edges", "method": {"name": "r²SCAN with spin–orbit coupling", "program": "dft", "known_error": "In our tests on 11 semiconductors with no atom heavier than tellurium, r²SCAN's split-off energies were typically 5% under the measured ones (in Carrier and Wei, arXiv:cond-mat/0403409), while its gaps are usually too narrow, and its spin splittings have had only one test against measurement (Sakano et al., arXiv:1205.3005)."}, "notes": ["The bands, and so the gap, were made self-consistent with spin–orbit coupling, with no atom moved.", "The crystal has an inversion, which with time reversal keeps every level twofold, so no band's spins are split.", "Coordinates of k are in the reciprocal axes of the conventional cell.", "The remaining notes are on the crystal's structure and ground state.", "r²SCAN binds monovalent Cu in halides too weakly against divalent Cu and the metal, by 0.3 to 0.5 eV for each Cu atom in our tests against measurement. So it makes the real CuCl, CuBr and CuI unstable, and halides with less Cu too stable.", "r²SCAN puts Cu's and Ag's filled d levels too high, so such a compound's gap is typically 1 to 2 eV too narrow, and can close."], "caution": "The crystal's structure or ground state is in some doubt; see the notes after the results.", "structure": {"cell": {"a": 14.01, "b": 4.017, "c": 6.471}, "sites": [["Na", "4c", 0.132, 0.25, 0.0181], ["Cu", "4c", 0.3879, 0.25, 0.0189], ["Cl", "4c", 0.2916, 0.25, 0.2723], ["Cl", "4c", 0.4654, 0.25, 0.737]], "relaxed_in": "r²SCAN", "starting_structure": "a calculated one from the Alexandria database"}, "values": {"r²SCAN_gap_without_the_coupling_eV": 3.04, "r²SCAN_gap_with_the_coupling_eV": 3.02, "valence_top_at": "near k = (0, 0.21, 0)", "conduction_bottom_at": "Γ", "valence_spin_splitting_meV": 0, "valence_spin_splitting_coefficient_α_eV_Å": 0, "conduction_spin_splitting_meV": 0, "conduction_spin_splitting_coefficient_α_eV_Å": 0}, "ground_state": {"method": "r²SCAN", "program": "dft", "energy_above_hull_meV_per_atom": 51, "magnetic_order": "none"}, "notes_on_the_results": {"notes": ["Without the coupling, neither edge is a threefold level that lies clear of the other bands, so no split-off energy is given.", "The remaining notes are on the crystal's structure and ground state.", "The crystal's relaxation moved far from the starting structure."]}, "run_times": {"this_property": ["r²SCAN+SOC single point with band energies (16 atoms, 24 k-points, with a search for the band edges over many further k-points): 49 s on 16 vCPUs (Intel Xeon)."]}}